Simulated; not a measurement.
{"formula": "MnS", "space_group": "Fm-3m", "property": "barrier to an ion's migration", "of": {"ion": "Mn", "charge": 2, "mechanism": "vacancy", "path": "the easiest"}, "method": {"name": "HSE06 in a supercell, on paths from nudged elastic bands in the learned potential PET-OMat", "program": "The DFT code, with UPET 0.3.1 and ASE 3.30 for the paths", "known_error": "In our tests on 21 barriers of charged defects in insulators, nearly all of them vacancies, HSE06 missed the measured one by 0.16 eV on average and was too low in 17, where r²SCAN missed by 0.13 eV; none of those tests was on a magnet."}, "notes": ["The barrier is the least energy, above the lowest form of one isolated vacancy, at which the hops that were found join into an endless path. The energy to make the vacancy, its binding to other defects, and zero-point motion are left out.", "The potential's own figures come from structures that the learned potential PET-OMat relaxed and DFT didn't. The potential was trained on PBE, and has no notion of charge.", "HSE06 samples the supercell's whole zone with one special k-point.", "The search follows a limited number of forms and hops, and can miss a lower path.", "Fixed settings of the search for hops, unless a run says otherwise: BFGS relaxes the defect's forms to 0.015 eV/Å or for 150 steps, whichever comes first. Each hop is first relaxed halfway along, in up to 5 of the roomiest ways past the atoms in between. Only hops that may bear on a barrier, and a few more, get a band, by one of those ways. Another way gets one only if its middle lies below that band's top, so a lower way can be missed. A band starts with 5 to 9 images between its ends, and has springs of 1 eV/Å² and the improved tangent. FIRE moves it to 0.3 eV/Å or for 25 steps, and then, with its top image climbing and looser limits for the others, to 0.04 eV/Å or for 80 steps. A band that passes a resting place is split there. A top image that hasn't settled is then moved on its own, by BFGS. A hop is given up if its ends relax to other places, if over 0.12 eV/Å is left on its top image, or if an atom jumps over 2.2 Å between images. In a larger cell BFGS relaxes each form and saddle to 0.01 eV/Å or for 110 steps, with a saddle kept from moving along its unstable mode, or along its band if none is found. It counts as lost there if its fastest atom's distance to one of its 4 nearest neighbours changes by over 0.3 Å. Any band still running 120 minutes into the search is stopped, and so is any relaxation at 180 minutes.", "Fixed settings of the denser bands in PET-OMat: up to 12 hops that still have no saddle, and may decide the easiest path or the barrier that was asked for, get such bands from two starts, and keep the lower. Those have 7 to 35 images between their ends, whatever number the run has set, and springs of 5 eV/Å². FIRE moves them whole for up to 250 steps, and only then do their top images climb, by BFGS. They are given up 220 minutes into the search, and in this potential the search's other two limits on time are 180 minutes longer than usual.", "Fixed settings of DFT's correction of a hop: it takes up to 10 quasi-Newton steps, which start from the potential's force constants and move no atom over 0.2 Å. They end once the next is predicted to change the energy by under 0.02 eV, or 0.06 after the last that is allowed, and that change is added. A saddle whose first forces reach 0.15 eV/Å (rms) is also tested by a step off it, if any step is left. HSE06 takes its own such steps after the semilocal functional's, from that one's geometry and force constants wherever it has settled the cell.", "The remaining notes are on the crystal's structure and ground state.", "A real form can lie above another if it is made at high pressure or temperature. DFT can also misrank two forms, as r²SCAN puts rutile above anatase, and hcp Co above bcc.", "The competing phase MnS in space group F-43m has its ions in tetrahedra, and isn't the usual form, which is rock salt.", "r²SCAN can choose the wrong magnetic order, or give one to a crystal that really has none."], "caution": "Some of these results are doubtful; see the notes after them.", "structure": {"cell": {"a": 5.168}, "sites": [["Mn", "4a", 0, 0, 0], ["S", "4b", 0.5, 0.5, 0.5]], "relaxed_in": "r²SCAN", "starting_structure": "a measured one from the Crystallography Open Database"}, "values": {"barrier_eV": 1.0, "path_crosses_the_crystal": "in all three directions", "hops_calculated_in_DFT": [{"between": "two Mn sites", "length_Å": 3.65, "direction": "along ⟨110⟩", "saddle_above_the_lowest_form_eV": 1.0}], "neighbours_of_the_moving_ion": {"at_the_limiting_saddle": "3 S at 2.29 to 2.44 Å, 1 more S at 2.73 Å and 2 Mn at 2.92 Å", "nearest_other_atom_there": "S at 3.57 Å", "nearest_S_there_had_they_not_moved": "1.96 to 2.47 Å", "nearest_S_when_it_is_on_its_lattice_site": "6 at 2.58 Å"}, "by_the_learned_potential_alone": {"barrier_without_size_correction_eV": 0.69, "energies_along_the_limiting_hop_without_size_correction_eV": [0.0, 0.19, 0.54, 0.69, 0.51, 0.69, 0.52, 0.14, 0.0], "limiting_hop_bows_by_Å": 1.0}}, "ground_state": {"method": "r²SCAN", "program": "dft", "energy_above_hull_meV_per_atom": 45, "magnetic_order": "antiferromagnetic"}, "notes_on_the_results": {"notes": ["The supercell has 64 atoms and repeats every 10.3 Å, with the crystal's lattice held. The vacancy is made by removing Mn²⁺, against a uniform background charge, so no polaron goes with it. The lattice is r²SCAN's, and HSE06's own could give another barrier. The potential has no notion of charge, so its own energies may be those of another charge.", "The barrier isn't corrected for the strain between the defect and its periodic copies, which is often worth 0.1 eV. The potential's correction, from a cell of 256 atoms (17.9 Å), wasn't applied, since the potential misses HSE06's energy for a form or saddle here by over 0.2 eV. The potential's own barrier is about the same in both cells, at 0.69 and 0.67 eV. By a sum over point charges, the charge's interaction with its copies makes the barrier too high by about 0.6 eV divided by the static permittivity, which wasn't calculated.", "In the potential, and before any correction for the cell's size, the limiting hop has a resting place on the way, 0.18 eV below the saddle.", "For comparison, r²SCAN by the DFT code puts the limiting saddle 0.84 eV above the same form of the vacancy, in the same supercell, where HSE06 has 1.00.", "The supercell's net moment is 5.0 μB with the vacancy at rest, and 5.0 at the saddle, where the moving Mn has 4.1. Each was started from one pattern of spins, and other states of the spins or orbitals, which weren't searched, could shift the barrier. Hops that differ only in the spins of their two sites count as one, so another of them may be lower.", "On the vacancy as r²SCAN had relaxed it, HSE06 found forces of 0.02 eV/Å (rms), for which the change from relaxing, under 0.02 eV, was only estimated. On the saddle as r²SCAN had relaxed it, HSE06 found forces of 0.07 eV/Å (rms), and took 1 step, which moved atoms by up to 0.14 Å.", "Of 2 candidate hops, the potential has a finished band for 1. Those with no finished band include one of 5.17 Å along ⟨100⟩, whose roughly relaxed middle lies at 2.51 eV.", "For such a defect a potential can be much farther from DFT than for a simple ion in a salt. To the potential this lattice is stretched, with a mean tension of 2.5 GPa, which can shift its own values. PET-OMat takes no spins as input, and learned mostly from parallel ones.", "In the supercell the potential has 0.69 eV for the saddle that limits its own easiest path, and on the same structures, with no atom moved, a second potential, MACE-MPA-0, has 0.67 eV.", "The remaining notes are on the crystal's structure and ground state.", "The crystal lies 45 meV per atom above another structure of this formula, a measured one (COD 9008854) in space group F-43m.", "In its magnetic order, a distortion strains the crystal by up to 0.4%, which is averaged out in the structure that is given.", "Without a U, the gap in r²SCAN of a compound with moments on an open d shell can be several times too narrow."]}, "run_times": {"this_property": ["PBEsol+U single point (4 atoms, 32 k-points, spin-polarised): 2 s on 4 vCPUs (Intel Xeon 6975P-C).", "HSE06 single point, 5 runs (spin-polarised): from 7 s (4 atoms, 108 k-points) to 2.7 min (63 atoms, 1 k-point, charged cell) on 16 vCPUs (Intel Xeon), summing to 7.7 min.", "r²SCAN single point, 8 runs (spin-polarised): from 2 s (4 atoms, 108 k-points) to 26 s (63 atoms, 1 k-point, charged cell) on 4 vCPUs (AMD EPYC), summing to 2.8 min.", "The learned potential PET-OMat, relaxations and nudged elastic bands for a vacancy's hops, then single points of the smaller cell in MACE-MPA-0 (63 atoms, at least 1 path, minima and saddles relaxed again with 255 atoms): 91 s on 16 vCPUs (AMD EPYC).", "The learned potential PET-OMat, finite-difference Hessian to precondition DFT's steps, 2 runs (63 atoms): 41 s each on 4 vCPUs (AMD EPYC).", "Together these used 2.7 vCPU-hours."]}}